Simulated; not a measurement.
{"formula": "MgCN2", "space_group": "R-3m", "property": "point defect", "of": {"defect": "V on Mg's site"}, "method": {"name": "HSE06 supercell at one k-point, with the atoms held where r²SCAN left them after a search in PBEsol, and corrected for its size", "program": "VASP 6.6.1, with our DFT code for the band gap and the permittivities, and pydefect 0.10.1 for the correction", "known_error": "Twelve levels of V to Ni in five semiconductors, none an oxide or halide, lay 0.2 eV too near the valence band on average and up to 0.75."}, "notes": ["Charges from +3 to −3 were calculated, in a supercell of 60 atoms whose images lie 9.5 Å apart. There, at one mean-value k-point, away from Γ, VASP relaxed 35 defect structures with PBEsol, and then, with r²SCAN, the best at each charge that the defect held. A relaxation stops, often at its first step in the second functional, once it is predicted to gain under 4 meV more in the first or 8 meV in the second, and that gain is counted. One that runs out of steps may have up to 50 meV left. The size correction (after Kumagai and Oba) uses a static permittivity of 6.1 to 12.1 by axis.", "VASP then ran HSE06 on six of the defect's structures and on the perfect cell, with the atoms held. Those are the states that were stable in r²SCAN or might become so, and the hybrid hasn't tested any other charge. The valence-band top is the perfect cell's highest level, moved by r²SCAN's step from its k-point to the true top, and the gap of 5.1 eV is HSE06's by our DFT code.", "Where V has a partly filled d or f shell, its levels are less sure, since its structures and spins are r²SCAN's, and a hybrid too can misplace such a shell.", "Only the nearest neighbours are listed, so longer bonds may be left out.", "The remaining notes are on the crystal's structure and ground state.", "The gap in r²SCAN is typically 20 to 30% too narrow, by our tests."], "caution": "Some of these results are doubtful; see the notes after them.", "structure": {"cell": {"a": 3.264, "c": 14.125}, "sites": [["Mg", "3a", 0, 0, 0], ["C", "3b", 0, 0, 0.5], ["N", "6c", 0, 0, 0.4134]], "relaxed_in": "r²SCAN", "starting_structure": "a calculated one from the Materials Project"}, "values": {"host_band_gap_eV": 5.08, "stable_charges": [1, 0, -3], "transition_levels": [{"charges": "+1/0", "above_valence_band_eV": 1.87, "below_conduction_band_eV": 3.21}, {"charges": "0/-3", "above_valence_band_eV": 4.63, "below_conduction_band_eV": 0.45}]}, "ground_state": {"method": "r²SCAN", "program": "our DFT code", "energy_above_hull_meV_per_atom": 0, "magnetic_order": "none"}, "notes_on_the_results": {"notes": ["As the Fermi level rises through the gap, the defect's charge goes from +1 to 0, then −3. (+1/0) lies 1.87 eV above the valence-band top and 3.21 eV below the conduction-band bottom. (0/−3) lies 4.63 eV above the valence-band top and 0.45 eV below the conduction-band bottom. It takes more than one electron at once (negative U), and there the charge −1 lies 0.68 eV higher and −2 lies 0.72 eV higher.", "Counting from the valence-band top, the study from r²SCAN's energies, in the same gap, has (+2/+1) at 0.37 eV; (+1/0) at 1.94 eV; (0/−3) at 4.46 eV.", "At a charge of +1, with two unpaired electrons and 95% of the atoms' spin on one V, it has 6 N at 2.12 Å, where Mg had 6 N at 2.20 Å. At a charge of 0, with three unpaired electrons and 96% of the atoms' spin on one V, it has 6 N at 2.21 Å, where Mg had 6 N at 2.20 Å. At a charge of −3, it has 3 C at 1.95 Å and 3 N at 1.98 Å, where Mg had 6 N at 2.20 Å, and lies 1.1 Å off the site.", "In the study in r²SCAN, the last electron at a charge of −3 is bound hardly more deeply, if at all, than one that traps itself in the perfect crystal, which gains 0.82 eV with its self-interaction avoided. So it may belong or pass to the host, and that charge may not be stable. HSE06 often makes so wide a gap too narrow, by a few tenths of an eV or, in the widest, by over 2 eV, so levels may lie further from one edge or both than is given, and one just inside the true gap may be missed.", "The remaining notes are on the crystal's structure and ground state.", "Learned potentials relaxed some other structures of this formula and put them higher, and DFT didn't calculate them, so one may still be lower."]}, "run_times": {"this_property": ["Our DFT code, r²SCAN single point (4 atoms, 196 k-points): 2 s on 4 vCPUs (AMD EPYC).", "Our DFT code, HSE06 single point with band energies (4 atoms, 108 k-points, bands at 3 k-points): 5 s on 16 vCPUs (AMD EPYC).", "Our DFT code, r²SCAN single point with band energies (4 atoms, 392 k-points, bands at 4 k-points): 2 s on 4 vCPUs (AMD EPYC).", "Our DFT code, r²SCAN DFPT Γ-point phonons, permittivity and Born charges with their ground state (4 atoms, 196 k-points, 196-point k-mesh for the density and further k-points of its own for the field's response): 5 s on 4 vCPUs (AMD EPYC).", "pydefect, finite-size charge corrections, 43 runs: 1 to 3 s each on 4 vCPUs, summing to 89 s.", "Its runs, timed or not, include those on the perfect crystal, and the semilocal search for the defect's structures."]}}